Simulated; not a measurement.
{"formula": "C14H10CdN12S2", "space_group": "P2_1/c", "property": "band gap under pressure", "method": {"name": "r²SCAN+rVV10, from cells of slightly less and more volume with the shape and atoms relaxed, at 0 K", "program": "dft", "known_error": "In our tests of r²SCAN on nine mostly stiff crystals without moments, the gap's dE/d ln V was on average 1.0 eV from the measured one and its dE/dP 7 meV per GPa, though a soft crystal's error per GPa can be many times that."}, "notes": ["Its molecules, chains or layers are only weakly bound to one another, so the modulus, and any slope per GPa, is rough.", "The remaining notes are on the crystal's structure and ground state.", "The gap in r²SCAN+rVV10 is typically 20 to 30% too narrow, by our tests."], "caution": "Some of these results are doubtful; see the notes after them.", "structure": {"cell": {"a": 12.452, "b": 10.724, "c": 6.929, "beta": 106.54}, "sites": [["Cd", "2a", 0, 0, 0], ["C", "4e", 0.0917, 0.2239, 0.3755], ["C", "4e", 0.1559, 0.7392, 0.0204], ["C", "4e", 0.2652, 0.7018, 0.0614], ["C", "4e", 0.3414, 0.1381, 0.8001], ["C", "4e", 0.3913, 0.2522, 0.8665], ["C", "4e", 0.4406, 0.6733, 0.6314], ["C", "4e", 0.49, 0.561, 0.7117], ["N", "4e", 0.0764, 0.1681, 0.8776], ["N", "4e", 0.1542, 0.6339, 0.5218], ["N", "4e", 0.2555, 0.5898, 0.5621], ["N", "4e", 0.3236, 0.6895, 0.5865], ["N", "4e", 0.401, 0.0438, 0.7571], ["N", "4e", 0.5016, 0.2304, 0.4035], ["H", "4e", 0.0805, 0.6844, 0.9915], ["H", "4e", 0.2529, 0.1227, 0.7791], ["H", "4e", 0.3065, 0.6121, 0.0837], ["H", "4e", 0.3415, 0.1693, 0.3903], ["H", "4e", 0.4414, 0.0135, 0.2506], ["S", "4e", 0.1147, 0.0741, 0.3775]], "relaxed_in": "r²SCAN+rVV10", "starting_structure": "a measured one from the Crystallography Open Database"}, "values": {"gap_slope_with_pressure_meV_per_GPa": -30.6, "gap_slope_with_log_volume_eV": 0.42, "least_direct_gap_slope_with_log_volume_eV": 0.15, "hydrostatic_bulk_modulus_GPa": 13.7}, "ground_state": {"method": "r²SCAN+rVV10", "program": "dft", "energy_above_hull_meV_per_atom": 304, "band_gap_eV": 2.35, "magnetic_order": "none"}, "notes_on_the_results": {"notes": ["With 2% less and more volume (steps of 0.02 in ln V), and the shape and atoms relaxed, the pressure changes by +0.30 and −0.25 GPa, which is a bulk modulus of 13.7 GPa. Each 1% of volume changes a by 0.22%, b by 0.07% and c by 0.82%, and the angles too.", "The r²SCAN+rVV10 gap changes by −8 meV when squeezed and by +8 meV when stretched, so dE/d ln V is 0.42 eV and dE/dP is −30.6 meV per GPa.", "The least direct gap changes by −2 meV when squeezed and by +3 meV when stretched, so its dE/d ln V is 0.15 eV and its dE/dP is −10.6 meV per GPa.", "A slope of under 1 eV in the volume is within the method's error, so even its sign is unsure.", "The remaining notes are on the crystal's structure and ground state.", "Its volume ends 6% smaller than in the measured structure from which it began. The calculation leaves out thermal and zero-point expansion."]}, "run_times": {"this_property": ["r²SCAN+rVV10 relaxation in a fixed cell, 7 runs (78 atoms, 54 k-points): from 50 s (1 step) to 2.3 min (13 steps) on 16 vCPUs, summing to 11 min.", "r²SCAN+rVV10 single point with band energies, 3 runs (78 atoms, 16 k-points, bands at 25 k-points): 23 to 40 s each on 16 vCPUs (Intel Xeon), summing to 92 s.", "Together these used 3.2 vCPU-hours."]}}